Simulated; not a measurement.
{"formula": "LaHgTc2O8", "space_group": "P-3m1", "property": "band gap", "method": {"name": "HSE06, without phonons or spin–orbit coupling", "program": "dft", "known_error": "In our tests HSE06 and r²SCAN disagreed on which magnets are half-metals, as on Co₂MnSi and Co₂FeSi, and we have no test of one spin's gap against measurement."}, "notes": ["HSE06 exaggerates a metal's splitting of the spins, and can make a half-metal of one that really has no such gap, or no moments.", "The calculation keeps the crystal's symmetry, so it could miss a gap that needs orbitals or charges to order, or atoms to pair.", "Spin–orbit coupling, which is left out, can open a gap in a partly filled 4d or 5d shell.", "An atomic sphere holds only a third to three quarters of a 4d or 5d ion's spin.", "The remaining notes are on the crystal's structure and ground state.", "Without a U, r²SCAN+rVV10 can turn an insulating oxide or halide with moments into a metal.", "r²SCAN+rVV10 can give a metal moments that are too large, or that the real one lacks, and can choose the wrong order."], "caution": "Some of these results are doubtful; see the notes after them.", "values": {"band_gap_eV": 0.0, "gap_of_one_spin_eV": 2.36, "sizes_of_the_largest_moments_within_atomic_spheres_μB": {"Tc": 0.21}}, "structure": {"cell": {"a": 6.416, "c": 7.077}, "sites": [["La", "1a", 0, 0, 0], ["Hg", "1b", 0, 0, 0.5], ["Tc", "2d", "1/3", "2/3", 0.2578], ["O", "2d", "1/3", "2/3", 0.4974], ["O", "6i", 0.1858, 0.8142, 0.1722]], "relaxed_in": "r²SCAN+rVV10", "starting_structure": "a calculated one from the Alexandria database"}, "ground_state": {"method": "r²SCAN+rVV10", "program": "dft", "energy_above_hull_meV_per_atom": 138, "band_gap_eV": 0.0, "band_gap_with_spin_orbit_eV": 0.0, "magnetic_order": "ferromagnetic"}, "notes_on_the_results": {"notes": ["It is a half-metal in HSE06: the minority spin has a gap of 2.36 eV, with the Fermi level about 2.0 eV above the gap's lower edge.", "HSE06's state is the lower of two that were found with the d or f orbitals filled differently, by 6 meV per atom.", "In r²SCAN+rVV10 it is a half-metal too.", "The remaining notes are on the crystal's structure and ground state.", "The crystal's strongest bonds, judged by their lengths, formed layers before its relaxation, and now form a three-dimensional network.", "The Tc ions lie on a symmetry axis and, by a rough count from the net moment, may have their d level partly filled. Uniform strains that split it led to no clearly lower state, but no run started from a Jahn–Teller distortion that alternates from ion to ion. So r²SCAN+rVV10 could have missed a gap that needs such a distortion, or an order of the orbitals or charges.", "The ground state's Fermi level lies about 0.4 eV above a gap of about 1.6 eV, with 1 electron between them for every 12 atoms."]}, "run_times": {"this_property": ["HSE06 single point with band energies (12 atoms, 72 k-points, bands at 3 k-points, spin-polarised): 1.9 min on 16 vCPUs (Intel Xeon).", "HSE06 single point with band energies (12 atoms, 72 k-points, bands at 3 k-points, spin-polarised): 51 s on 32 vCPUs (Intel Xeon).", "PBEsol+U single point, 4 runs (12 atoms, 18 k-points, spin-polarised): 12 s to 2.6 min each on 4 vCPUs (Intel Xeon), summing to 3.6 min.", "PBEsol+U search for the lowest filling of the orbitals (12 atoms, 18 k-points, spin-polarised, light settings): 2.8 min on 4 vCPUs (Intel Xeon).", "PBEsol+U single point (12 atoms, 18 k-points, spin-polarised): 19 s on 4 vCPUs (Intel Xeon).", "Together these used 85 vCPU-minutes."]}}